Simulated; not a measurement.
{"formula": "RbCr5Se8", "space_group": "C2/m", "property": "magnetic ordering temperature, exchange couplings and magnons", "method": {"name": "r²SCAN fit to collinear orders' energies, with a classical Monte Carlo", "program": "The DFT code and UppASD 6.0.2", "known_error": "On insulators in our tests, it came within a quarter of the measured ordering temperature for 8 of 17, and was mostly too high."}, "notes": ["The couplings are from the energies of collinear orders, with the relaxed crystal held. 40 runs were made, in cells of up to 42 atoms. The k-meshes have 75 to 192 points.", "The Curie–Weiss temperature is much rougher than an ordering temperature, and can have the wrong sign where couplings compete.", "A coupling's neighbours are the number of such pairs that an atom of its first site has, on average.", "With the same couplings, quantum spins S would have mean-field and Curie–Weiss temperatures (S + 1)/S times as large as these classical ones.", "For Cr, Mn, Fe and Ni, r²SCAN's couplings are about 1.2 to 2.2 times too strong (judging by Alaei et al., arXiv:2504.15764). Classical spins order too low, which partly hides that in the temperature.", "An element's sites are numbered as they come in the structure.", "The remaining notes are on the crystal's structure and ground state.", "r²SCAN can choose the wrong magnetic order, or give one to a crystal that really has none."], "caution": "The crystal's structure or ground state is in some doubt; see the notes after the results.", "structure": {"cell": {"a": 18.975, "b": 3.683, "c": 9.157, "beta": 105.06}, "sites": [["Rb", "2a", 0, 0, 0], ["Cr", "2d", 0, 0.5, 0.5], ["Cr", "4i", 0.1586, 0, 0.4777], ["Cr", "4i", 0.2046, 0, 0.8343], ["Se", "4i", 0.0758, 0, 0.6517], ["Se", "4i", 0.2614, 0, 0.3431], ["Se", "4i", 0.3291, 0, 0.0115], ["Se", "4i", 0.4143, 0, 0.6719]], "relaxed_in": "r²SCAN", "starting_structure": "a calculated one from the Materials Project"}, "values": {"curie_temperature_K": 144, "mean_field_temperature_K": 278, "curie_weiss_temperature_K": 245, "model_keeps_the_order": true, "magnon_bandwidth_meV": 80, "spin_wave_stiffness_meV_Å2": 64, "exchange_stiffness_pJ_per_m": 1.2, "mean_spins_with_what_they_induce_μB": {"Cr1": 3.0, "Cr2": 3.0, "Cr3": 3.0}, "chief_couplings": [{"pair": "Cr2–Cr3", "distance_Å": 3.15, "neighbours": 1, "J_meV": -1.2}, {"pair": "Cr2–Cr3", "distance_Å": 4.71, "neighbours": 2, "J_meV": 3.4}, {"pair": "Cr2–Cr3", "distance_Å": 4.85, "neighbours": 2, "J_meV": 1.2}, {"pair": "Cr2–Cr3", "distance_Å": 6.18, "neighbours": 1, "J_meV": 1.1}, {"pair": "Cr2–Cr3", "distance_Å": 6.74, "neighbours": 1, "J_meV": 1.3}, {"pair": "Cr2–Cr3", "distance_Å": 7.19, "neighbours": 2, "J_meV": 0.29}, {"pair": "Cr1–Cr2", "distance_Å": 3.58, "neighbours": 4, "J_meV": 9.3}, {"pair": "Cr1–Cr2", "distance_Å": 6.32, "neighbours": 4, "J_meV": 0.48}, {"pair": "Cr1–Cr2", "distance_Å": 6.43, "neighbours": 2, "J_meV": 0.37}, {"pair": "Cr1–Cr2", "distance_Å": 7.41, "neighbours": 4, "J_meV": -1.0}, {"pair": "Cr3–Cr3", "distance_Å": 3.58, "neighbours": 2, "J_meV": 19.4}, {"pair": "Cr3–Cr3", "distance_Å": 3.68, "neighbours": 2, "J_meV": 15.5}, {"pair": "Cr3–Cr3", "distance_Å": 7.37, "neighbours": 2, "J_meV": -1.3}, {"pair": "Cr1–Cr1", "distance_Å": 3.68, "neighbours": 2, "J_meV": 5.1}, {"pair": "Cr1–Cr1", "distance_Å": 7.37, "neighbours": 2, "J_meV": -1.8}, {"pair": "Cr2–Cr2", "distance_Å": 3.68, "neighbours": 2, "J_meV": 11.8}, {"pair": "Cr2–Cr2", "distance_Å": 3.85, "neighbours": 2, "J_meV": 4.5}, {"pair": "Cr2–Cr2", "distance_Å": 6.14, "neighbours": 1, "J_meV": 0.08}, {"pair": "Cr2–Cr2", "distance_Å": 6.48, "neighbours": 2, "J_meV": -0.9}, {"pair": "Cr2–Cr2", "distance_Å": 7.16, "neighbours": 2, "J_meV": -4.0}, {"pair": "Cr1–Cr3", "distance_Å": 4.65, "neighbours": 4, "J_meV": 2.0}, {"pair": "Cr1–Cr3", "distance_Å": 6.98, "neighbours": 4, "J_meV": -0.6}, {"pair": "Cr1–Cr3", "distance_Å": 7.13, "neighbours": 2, "J_meV": 0.7}]}, "ground_state": {"method": "r²SCAN", "program": "dft", "energy_above_hull_meV_per_atom": 0, "magnetic_order": "ferromagnetic"}, "notes_on_the_results": {"notes": ["They are fitted to E = −Σ J e·e over pairs of unit vectors, so a positive J favours parallel spins. There are 29 couplings, out to 7.4 Å, which take in those of longer bonds. Of the couplings, 6 are too small to tell from none, and taken as none. The fit misses the energies by 0.17 meV per spin, where those energies span 48 meV per spin.", "All of one atom's couplings add up to: Cr1 +49.3, Cr2 +51.8, Cr3 +81.8 meV.", "In the model this order is stable against every small turn, so no spiral, canting or other order lies lower.", "The magnons are from linear spin-wave theory without anisotropy. Their stiffness is the geometric mean of three principal values that run from 43 to 100 meV Å².", "The remaining notes are on the crystal's structure and ground state.", "The gap depends on the magnetic order: on the k-points of the final runs in r²SCAN, an order with opposed spins at +2.3 meV per Cr has a gap about 0.4 eV wider than the given order's.", "Without a U, the gap in r²SCAN of a compound with moments on an open d shell can be several times too narrow."]}, "run_times": {"this_property": ["r²SCAN single point, 22 runs (spin-polarised): from 50 s (28 atoms, 96 k-points) to 15 min (42 atoms, 75 k-points) on 16 vCPUs (Intel Xeon), summing to 1.8 h.", "r²SCAN single point, 18 runs (spin-polarised): from 1.9 min (14 atoms, 192 k-points) to 7.2 min (28 atoms, 96 k-points) on 4 vCPUs (Intel Xeon), summing to 59 min.", "UppASD, classical Heisenberg Monte Carlo temperature scan with the model's ground state and spin waves (5 spins and 59 couplings per cell, supercells of some thousands of spins): 44 s on 16 vCPUs (AMD EPYC).", "Together these used 32 vCPU-hours."]}}